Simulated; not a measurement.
{"formula": "Cs2NaRh3F12", "space_group": "R-3m", "property": "Bader charges", "method": {"name": "r²SCAN, with Bader's analysis of the density", "program": "our DFT code", "known_error": "In our tests on over 100 crystals, our DFT code's and VASP's mean charges of an element differed by 0.01 e in the median, and by about 0.3 e at most, in perchlorates, where our DFT code's match a calculation with all the electrons."}, "notes": ["Sites are numbered by element in the order of the structure's list, and are given only where an element's atoms differ by 0.05 e or more.", "A Bader charge is not an oxidation state: in a salt it's usually smaller, and in an alloy it also counts how the atoms share the space.", "Our own script averages the atoms' charges, and gives any maximum of the density on a bond between two like atoms of a non-metal or metalloid to those atoms.", "The remaining notes are on the crystal's structure and ground state.", "In our tests on compounds of Rh, Ir, Pd, Pt or Au with oxygen or a halogen, the gap in r²SCAN was typically 30 to 50% narrower than HSE06's, which may itself be too wide."], "values": {"mean_charges_e": {"Cs": 0.95, "Na": 0.9, "Rh": 1.69, "F": -0.66}, "charges_of_unlike_sites_e": {"F1": -0.61, "F2": -0.7}, "mean_basin_volumes_Å3": {"Cs": 38.4, "Na": 7.7, "Rh": 12.2, "F": 14.6}}, "structure": {"cell": {"a": 7.354, "c": 18.981}, "sites": [["Cs", "6c", 0, 0, 0.3726], ["Na", "3a", 0, 0, 0], ["Rh", "9d", 0.5, 0, 0.5], ["F", "18h", 0.137, 0.863, 0.1825], ["F", "18h", 0.1483, 0.8517, 0.936]], "relaxed_in": "r²SCAN", "starting_structure": "a calculated one from the Alexandria database"}, "ground_state": {"method": "r²SCAN", "program": "our DFT code", "energy_above_hull_meV_per_atom": 8, "magnetic_order": "none"}, "notes_on_the_results": {"notes": ["The remaining notes are on the crystal's structure and ground state.", "The crystal lies 8 meV per atom above another structure of this formula, one built by analogy with a form of Cs₂NaCr₃F₁₂, in space group P2_1/m."]}, "run_times": {"this_property": ["Our DFT code, r²SCAN single point with Bader charges (18 atoms, 5×5×5 k-mesh): 32 s on 4 vCPUs (Intel Xeon)."]}}